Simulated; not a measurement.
{"formula": "KLi6TaO6", "space_group": "R-3m", "property": "infrared spectrum", "method": {"name": "r²SCAN, from the harmonic vibrations at Γ and the Born charges", "program": "dft", "known_error": "In our tests of r²SCAN on 200 measured infrared and Raman lines of 41 crystals, half of the frequencies were within 1.6% and nine in ten within 7%, soft ones worst, but no intensity was compared with a measurement."}, "notes": ["By symmetry, the optical modes are 3A1g + 6Eg, seen in Raman spectra alone; 5A2u + 7Eu, seen in infrared spectra alone; and 2A1u + 3A2g, seen in neither.", "Only a few kinds of bond are examined in naming a mode's motion, so it may also stretch others.", "The lines are at their harmonic, transverse frequencies. Stability away from Γ wasn't calculated. Intensities are areas, averaged over directions and for a mole of the formula as it's written. A relative one has the largest as 100, and is null where symmetry forbids the line. Brackets give the direction of the field that is absorbed. Only the main shares of the kinetic energy are given.", "The values leave out spin–orbit coupling.", "The remaining notes are on the crystal's structure and ground state.", "In a wide-gap oxide of Ti, V, Nb, Ta, Mo or W, the gap in r²SCAN is typically 0 to 15% below the measured edge of absorption, by our tests."], "structure": {"cell": {"a": 8.191, "c": 7.188}, "sites": [["K", "3a", 0, 0, 0], ["Li", "18g", 0.3441, 0, 0.5], ["Ta", "3b", 0, 0, 0.5], ["O", "18h", 0.1187, 0.8813, 0.6531]], "relaxed_in": "r²SCAN", "starting_structure": "a calculated one from the Materials Project"}, "values": {"infrared_active_lines": 12, "strongest_line_cm-1": 501, "its_intensity_km_per_mol": 3986, "total_intensity_km_per_mol": 8859, "highest_polar_longitudinal_frequency_cm-1": 744, "lines": [{"frequency_cm-1": 103, "symmetry": "A2u (∥ c)", "relative_intensity": 2, "raman_active": false, "kinetic_energy": "K 85%"}, {"frequency_cm-1": 117, "symmetry": "Eu (⊥ c)", "relative_intensity": 2, "raman_active": false, "kinetic_energy": "K 83%"}, {"frequency_cm-1": 138, "symmetry": "A2g", "relative_intensity": null, "raman_active": false, "kinetic_energy": "O 54%, Li 46%"}, {"frequency_cm-1": 229, "symmetry": "A2u (∥ c)", "relative_intensity": 3, "raman_active": false, "kinetic_energy": "Ta 41%, O 32%, Li 26%"}, {"frequency_cm-1": 266, "symmetry": "Eg", "relative_intensity": null, "raman_active": true, "kinetic_energy": "O 96%"}, {"frequency_cm-1": 289, "symmetry": "Eu (⊥ c)", "relative_intensity": 37, "raman_active": false, "kinetic_energy": "O 49%, Ta 32%, Li 16%"}, {"frequency_cm-1": 336, "symmetry": "Eu (⊥ c)", "relative_intensity": 6, "raman_active": false, "kinetic_energy": "O 89%"}, {"frequency_cm-1": 364, "symmetry": "A2g", "relative_intensity": null, "raman_active": false, "kinetic_energy": "Li 82%, O 18%", "motion": "stretches Li–O"}, {"frequency_cm-1": 386, "symmetry": "A1g", "relative_intensity": null, "raman_active": true, "kinetic_energy": "O 95%"}, {"frequency_cm-1": 394, "symmetry": "Eu (⊥ c)", "relative_intensity": 5, "raman_active": false, "kinetic_energy": "Li 75%, O 24%"}, {"frequency_cm-1": 399, "symmetry": "A2u (∥ c)", "relative_intensity": 0, "raman_active": false, "kinetic_energy": "O 64%, Li 33%"}, {"frequency_cm-1": 400, "symmetry": "Eg", "relative_intensity": null, "raman_active": true, "kinetic_energy": "Li 73%, O 27%"}, {"frequency_cm-1": 421, "symmetry": "A2g", "relative_intensity": null, "raman_active": false, "kinetic_energy": "Li 72%, O 28%", "motion": "stretches Li–O"}, {"frequency_cm-1": 432, "symmetry": "A1u", "relative_intensity": null, "raman_active": false, "kinetic_energy": "O 61%, Li 39%", "motion": "stretches Li–O"}, {"frequency_cm-1": 443, "symmetry": "A2u (∥ c)", "relative_intensity": 36, "raman_active": false, "kinetic_energy": "Li 56%, O 44%", "motion": "stretches Li–O"}, {"frequency_cm-1": 465, "symmetry": "A1u", "relative_intensity": null, "raman_active": false, "kinetic_energy": "Li 61%, O 39%", "motion": "stretches Li–O"}, {"frequency_cm-1": 468, "symmetry": "Eg", "relative_intensity": null, "raman_active": true, "kinetic_energy": "O 66%, Li 34%"}, {"frequency_cm-1": 501, "symmetry": "Eu (⊥ c)", "relative_intensity": 100, "raman_active": false, "kinetic_energy": "Li 56%, O 43%", "motion": "stretches Li–O"}, {"frequency_cm-1": 519, "symmetry": "A2u (∥ c)", "relative_intensity": 29, "raman_active": false, "kinetic_energy": "Li 69%, O 27%", "motion": "stretches Li–O"}, {"frequency_cm-1": 536, "symmetry": "Eu (⊥ c)", "relative_intensity": 0, "raman_active": false, "kinetic_energy": "O 60%, Li 39%", "motion": "stretches Li–O"}, {"frequency_cm-1": 537, "symmetry": "Eg", "relative_intensity": null, "raman_active": true, "kinetic_energy": "Li 57%, O 43%", "motion": "stretches Li–O"}, {"frequency_cm-1": 559, "symmetry": "A1g", "relative_intensity": null, "raman_active": true, "kinetic_energy": "Li 95%", "motion": "stretches Li–O"}, {"frequency_cm-1": 564, "symmetry": "Eg", "relative_intensity": null, "raman_active": true, "kinetic_energy": "Li 94%", "motion": "stretches Li–O"}, {"frequency_cm-1": 596, "symmetry": "Eu (⊥ c)", "relative_intensity": 1, "raman_active": false, "kinetic_energy": "Li 91%", "motion": "stretches Li–O"}, {"frequency_cm-1": 626, "symmetry": "Eg", "relative_intensity": null, "raman_active": true, "kinetic_energy": "O 62%, Li 38%"}, {"frequency_cm-1": 734, "symmetry": "A1g", "relative_intensity": null, "raman_active": true, "kinetic_energy": "O 100%", "motion": "stretches Ta–O"}]}, "ground_state": {"method": "r²SCAN", "program": "dft", "energy_above_hull_meV_per_atom": 0, "magnetic_order": "none"}, "notes_on_the_results": {"notes": ["The Born charges, as means over directions and each element's atoms, are 1.26 for K, 0.98 for Li, 5.57 for Ta and −2.12 for O. A line's dipole needn't follow from the mean Born charges, since their principal values run from −3.30 to −1.45 for O."]}, "run_times": {"this_property": ["r²SCAN DFPT Γ-point phonons, permittivity and Born charges with their ground state (14 atoms, 80 k-points, further k-points of its own for the field's response): 14 s on 16 vCPUs (AMD EPYC)."]}}